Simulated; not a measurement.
{"material": "Nb₃Sb on AlGaN₂(10-10)", "family": "contacts to nitride semiconductors", "design": {"semiconductor": "AlGaN2", "face": "(10-10)", "contact": "Nb3Sb"}, "name": "Nb₃Sb on AlGaN₂(10-10)", "semiconductor": "AlGaN2", "semiconductor_face": "(10-10)", "contact": "Nb3Sb", "contact_structure": "relaxed from COD 1538942", "contact_space_group": "Pm-3n", "spin": "none, so any magnetic order is left out", "terminating_element": null, "segregated_element": null, "method": "Periodic cells of alternating semiconductor and contact, each with two interfaces and its own orientation of the contact, which takes the strain. The learned potential PET-MAD chose each cell's endings and arrangement. Our DFT code then relaxed all but the semiconductor's middle in r²SCAN (PAW, 480 eV). A barrier joins r²SCAN's Fermi level to the bulk's HSE06 band edges through the electrostatic potential in that middle, with spin–orbit coupling in the valence edge. It is the named face's, and the interface energy is the mean of that face's and the opposite one's. The interface energy is against the bulk semiconductor and the strained contact, whose strain energy is the learned potential's, at the chemical potentials given, which are in the middle of any range that is left free, and against the pure element for any added atoms. That with no reservoir has each cell at the potentials that favour it least, of those that the two crystals allow with the difference between the two mixed elements held as given. A relaxation has settled once its forces are under 0.12 eV/Å and the next step promises under 0.03 eV, or once they are under 0.35 eV/Å and two steps have gained under 0.03 eV.", "check_against_measurements": {"summary": "This method failed its comparison with measurements on such contacts. Against published electron barriers of 13 contacts on GaN and AlN, it was 1.16 eV off (root mean square), though studies of n-type and p-type layers differ by more than that among themselves. Within one study, the difference between two contacts was 1.00 eV off, which is worse than the 0.42 eV of predicting none. AlGaN₂, BN, most compounds and interface energies are unchecked. That comparison came before the search was made to favour stoichiometric faces, and a rerun of most of its cases was still worse than predicting none. The calculated gaps of GaN and AlN are 3.15 and 5.61 eV, against a measured 3.43 (Liu et al., MRS Proceedings) and 6.02 (Physical Review B 82, 075208, 2010). So these values are this method's, and aren't known to be a real contact's.", "properties": {}}, "notes": ["with one cell, the barrier is that of the arrangement found, and another search could give a different one", "this face is nonpolar, but the ordered crystal's two sides differ, so the barrier is one side's, and is rough, as the potential's slope in the semiconductor's middle is followed in a straight line to the face", "every interface is clean and at 0 K; the search lets the outer 3 to 4 Å of each crystal mix, which for a reactive metal can take up most or all of the contact, as that may be only 11 Å thick", "the search is short and can miss the lowest arrangement, and the barriers have no image lowering or band bending", "the k-mesh is shifted to leave out the zone's centre, so states at a band's very edge aren't sampled; a negative barrier means that the Fermi level lies in the band, and its size is rough", "VASP supplied the band edges' small steps from the k-mesh to the true extrema, and the spin–orbit shift", "the two mixed elements' chemical potentials differ as the energies of formation of AlN and GaN do, or as nearly as the contact allows", "in choosing the cells, any more or less N than a stoichiometric face has was priced at whichever end of the semiconductor's range of chemical potentials favours it least", "AlGaN₂ is an ordered crystal, which stands for the alloy with equal parts"], "electron_barrier_eV": 1.71, "hole_barrier_eV": 2.47, "hse06_band_gap_eV": 4.18, "interface_energy_J_per_m2": 1.64, "interface_energy_with_no_reservoir_J_per_m2": 1.75, "values_are": "means over the cells", "cells_without_a_result": 0, "barrier_standard_error_eV": 0.27, "barrier_standard_error_is": "from the 0.27 eV by which such a contact's cells usually scatter", "chemical_potentials_against_the_elements_eV": {"Al": -2.6, "Ga": -0.65, "N": -0.65, "Nb": -0.24, "Sb": -0.73}, "cells": [{"contact_face": "(210)", "contact_strains_percent": [6.6, -3.5], "area_angstrom2": 64.1, "formula": "Al32Ga36N69Nb34Sb11", "electron_barrier_eV": 1.71, "hole_barrier_eV": 2.47, "interface_energy_J_per_m2": 1.64, "rough_electron_barrier_at_the_opposite_face_eV": 1.55, "k_mesh": [6, 2, 1], "largest_force_eV_per_angstrom": 0.113, "relaxation_settled": true, "thickest_mixed_layer_angstrom": 0.0, "contact_atoms": 45, "contact_atoms_over_3.6_angstrom_from_the_semiconductors": 28, "structure_from_the_learned_potential": {"lattice_angstrom": [[0.0, 5.098, 0.0], [-12.582, 0.0, 0.0], [-2.543, -0.778, 37.073]], "species": ["Nb", "Nb", "Nb", "Nb", "Sb", "Nb", "Nb", "Sb", "Sb", "Nb", "Nb", "Nb", "Nb", "Ga", "N", "Ga", "Ga", "Ga", "N", "N", "N", "N", "N", "Al", "Al", "Al", "N", "Al", "N", "N", "Ga", "N", "N", "N", "Ga", "Ga", "Ga", "Al", "N", "Al", "N", "Al", "N", "Al", "N", "Ga", "N", "Ga", "N", "Ga", "N", "Ga", "N", "Al", "N", "Al", "N", "Al", "N", "Al", "N", "Ga", "N", "Ga", "N", "Ga", "N", "Ga", "N", "Al", "N", "Al", "N", "Al", "N", "Al", "N", "Ga", "N", "Ga", "N", "Ga", "N", "Ga", "N", "Al", "N", "Al", "N", "Al", "N", "Al", "N", "Ga", "N", "Ga", "N", "Ga", "N", "Ga", "N", "Al", "N", "Al", "N", "Al", "N", "Al", "N", "Ga", "N", "Ga", "N", "Ga", "N", "Ga", "N", "Al", "Al", "Al", "Al", "N", "N", "N", "N", "Ga", "Ga", "N", "Ga", "N", "N", "Ga", "N", "N", "N", "Al", "Al", "N", "Al", "Al", "N", "Ga", "N", "Ga", "N", "Ga", "N", "Ga", "N", "Nb", "N", "Nb", "Nb", "Nb", "Sb", "Nb", "Nb", "Sb", "Nb", "Nb", "Nb", "Nb", "Nb", "Sb", "Nb", "Sb", "Nb", "Nb", "Nb", "Nb", "Sb", "Nb", "Nb", "Sb", "Nb", "Nb", "Nb", "Nb", "Sb", "Nb", "Nb", "Sb"], "cartesian_positions_angstrom": [[-12.257, 2.563, -14.677], [-4.701, 3.956, -14.194], [-4.765, 1.332, -14.172], [-1.622, 0.061, -14.099], [-11.082, -0.001, -14.047], [-7.959, 0.04, -14.027], [-9.63, 2.547, -13.147], [-2.259, 2.592, -13.174], [-6.696, 2.856, -12.517], [0.035, 0.994, -11.678], [-2.972, 4.941, -11.607], [-9.401, 0.117, -11.568], [-6.036, 0.323, -11.598], [-11.251, 3.1, -10.672], [-11.138, 0.083, -10.508], [-1.527, 2.813, -10.416], [-8.344, 2.488, -10.478], [-4.332, 2.805, -10.471], [-1.528, 0.682, -10.38], [-7.809, 0.501, -10.404], [-4.544, 0.799, -10.384], [-7.904, 3.152, -8.712], [-11.013, 3.163, -8.662], [-11.029, 5.052, -8.59], [-7.852, 5.047, -8.6], [-4.686, 0.07, -8.591], [-4.722, 3.272, -8.63], [-1.56, 5.161, -8.569], [-1.554, 3.273, -8.548], [-9.439, 0.542, -7.74], [-6.298, 2.537, -7.772], [-6.291, 0.576, -7.728], [-12.563, 0.589, -7.701], [-3.132, 0.63, -7.687], [-12.56, 2.541, -7.706], [-9.466, 2.504, -7.724], [-3.147, 2.588, -7.688], [-6.288, 0.005, -5.893], [-6.3, 3.204, -5.947], [-3.143, 0.02, -5.873], [-3.149, 3.23, -5.889], [-12.58, 0.005, -5.878], [-12.576, 3.212, -5.904], [-9.437, -0.002, -5.891], [-9.437, 3.199, -5.93], [-7.864, 2.55, -4.994], [-7.864, 0.584, -4.994], [-4.718, 2.55, -4.994], [-4.718, 0.584, -4.994], [-1.573, 2.55, -4.994], [-1.573, 0.584, -4.994], [-11.009, 2.55, -4.994], [-11.009, 0.584, -4.994], [-4.718, 0.012, -3.178], [-4.718, 3.217, -3.178], [-1.573, 0.012, -3.178], [-1.573, 3.217, -3.178], [-11.009, 0.012, -3.178], [-11.009, 3.217, -3.178], [-7.864, 0.012, -3.178], [-7.864, 3.217, -3.178], [-6.291, 2.55, -2.27], [-6.291, 0.584, -2.27], [-3.145, 2.55, -2.27], [-3.145, 0.584, -2.27], [-12.582, 2.55, -2.27], [-12.582, 0.584, -2.27], [-9.436, 2.55, -2.27], [-9.436, 0.584, -2.27], [-3.145, 0.012, -0.454], [-3.145, 3.217, -0.454], [-12.582, 0.012, -0.454], [-12.582, 3.217, -0.454], [-9.436, 0.012, -0.454], [-9.436, 3.217, -0.454], [-6.291, 0.012, -0.454], [-6.291, 3.217, -0.454], [-4.718, 2.55, 0.454], [-4.718, 0.584, 0.454], [-1.573, 2.55, 0.454], [-1.573, 0.584, 0.454], [-11.009, 2.55, 0.454], [-11.009, 0.584, 0.454], [-7.864, 2.55, 0.454], [-7.864, 0.584, 0.454], [-1.573, 0.012, 2.27], [-1.573, 3.217, 2.27], [-11.009, 0.012, 2.27], [-11.009, 3.217, 2.27], [-7.864, 0.012, 2.27], [-7.864, 3.217, 2.27], [-4.718, 0.012, 2.27], [-4.718, 3.217, 2.27], [-3.145, 2.55, 3.178], [-3.145, 0.584, 3.178], [-12.582, 2.55, 3.178], [-12.582, 0.584, 3.178], [-9.436, 2.55, 3.178], [-9.436, 0.584, 3.178], [-6.291, 2.55, 3.178], [-6.291, 0.584, 3.178], [-12.582, 0.012, 4.994], [-12.582, 3.217, 4.994], [-9.436, 0.012, 4.994], [-9.436, 3.217, 4.994], [-6.291, 0.012, 4.994], [-6.291, 3.217, 4.994], [-3.145, 0.012, 4.994], [-3.145, 3.217, 4.994], [-1.574, 2.548, 5.884], [-1.572, 0.586, 5.911], [-11.01, 2.549, 5.876], [-11.01, 0.59, 5.9], [-7.858, 2.554, 5.893], [-7.862, 0.589, 5.916], [-4.72, 2.551, 5.895], [-4.723, 0.585, 5.92], [-11.009, 5.11, 7.7], [-1.569, 5.1, 7.715], [-7.859, 5.117, 7.725], [-4.73, 5.101, 7.727], [-11.01, 3.22, 7.693], [-1.58, 3.208, 7.71], [-7.838, 3.222, 7.727], [-4.724, 3.207, 7.731], [-9.437, 2.555, 8.562], [0.001, 2.539, 8.572], [-9.445, 0.601, 8.62], [-3.143, 2.526, 8.603], [-3.153, 0.564, 8.631], [-12.568, 0.582, 8.637], [-6.278, 2.552, 8.643], [-6.298, 0.584, 8.688], [-9.443, 3.262, 10.357], [-0.012, 3.222, 10.379], [-9.452, 5.137, 10.421], [-3.143, 5.055, 10.414], [-3.147, 3.169, 10.43], [-12.552, 5.114, 10.447], [-6.343, 5.136, 10.513], [-6.243, 3.235, 10.535], [-7.887, 2.61, 11.237], [-1.57, 0.562, 11.277], [-11.053, 2.668, 11.319], [-7.934, 0.715, 11.362], [-1.536, 2.568, 11.372], [-4.727, 0.53, 11.393], [-4.653, 2.489, 11.401], [-10.988, 0.545, 11.448], [-9.768, 1.427, 13.171], [-4.239, 2.921, 13.27], [-1.769, 0.474, 13.323], [-4.538, 4.9, 13.355], [-11.343, 4.298, 13.54], [-8.435, 4.039, 13.7], [-2.166, 3.09, 13.911], [-7.181, 1.55, 14.126], [-12.168, 1.799, 14.825], [-4.72, 2.009, 15.188], [-6.458, 4.4, 15.769], [-0.223, 4.36, 15.945], [-9.678, 0.475, 15.959], [-9.733, 3.005, 16.015], [-3.356, 4.549, 16.049], [-2.124, 1.935, 16.525], [-7.147, 1.832, 17.057], [-12.268, 1.813, 17.748], [-1.471, 4.382, 18.304], [-4.704, 0.6, 18.262], [-4.676, 3.128, 18.242], [-10.993, 4.356, 18.349], [-7.842, 4.372, 18.224], [-9.683, 1.804, 18.792], [-2.191, 1.842, 19.454], [-7.249, 1.844, 20.006], [-9.054, 4.369, 20.655], [-12.346, 0.537, 20.708], [-12.314, 3.091, 20.702], [-5.957, 4.394, 20.565], [-2.87, 4.393, 20.658], [-4.669, 1.841, 21.084], [-9.865, 1.808, 21.625]]}, "structure_relaxed_in_r2scan": {"lattice_angstrom": [[0.0, 5.098, 0.0], [-12.582, 0.0, 0.0], [-2.636, -0.81, 37.082]], "species": ["Nb", "Nb", "Nb", "Nb", "Sb", "Nb", "Nb", "Sb", "Sb", "Nb", "Nb", "Nb", "Nb", "Ga", "N", "Ga", "Ga", "Ga", "N", "N", "N", "N", "N", "Al", "Al", "Al", "N", "Al", "N", "N", "Ga", "N", "N", "N", "Ga", "Ga", "Ga", "Al", "N", "Al", "N", "Al", "N", "Al", "N", "Ga", "N", "Ga", "N", "Ga", "N", "Ga", "N", "Al", "N", "Al", "N", "Al", "N", "Al", "N", "Ga", "N", "Ga", "N", "Ga", "N", "Ga", "N", "Al", "N", "Al", "N", "Al", "N", "Al", "N", "Ga", "N", "Ga", "N", "Ga", "N", "Ga", "N", "Al", "N", "Al", "N", "Al", "N", "Al", "N", "Ga", "N", "Ga", "N", "Ga", "N", "Ga", "N", "Al", "N", "Al", "N", "Al", "N", "Al", "N", "Ga", "N", "Ga", "N", "Ga", "N", "Ga", "N", "Al", "Al", "Al", "Al", "N", "N", "N", "N", "Ga", "Ga", "N", "Ga", "N", "N", "Ga", "N", "N", "N", "Al", "Al", "N", "Al", "Al", "N", "Ga", "N", "Ga", "N", "Ga", "N", "Ga", "N", "Nb", "N", "Nb", "Nb", "Nb", "Sb", "Nb", "Nb", "Sb", "Nb", "Nb", "Nb", "Nb", "Nb", "Sb", "Nb", "Sb", "Nb", "Nb", "Nb", "Nb", "Sb", "Nb", "Nb", "Sb", "Nb", "Nb", "Nb", "Nb", "Sb", "Nb", "Nb", "Sb"], "cartesian_positions_angstrom": [[-12.246, 2.626, -14.656], [-4.708, 3.969, -14.242], [-4.704, 1.351, -14.172], [-1.61, 0.131, -14.095], [-11.05, 0.056, -14.034], [-7.908, 0.146, -14.018], [-9.712, 2.58, -13.116], [-2.225, 2.681, -13.185], [-6.792, 2.821, -12.568], [0.041, 1.023, -11.692], [-2.991, 4.914, -11.542], [-9.403, 0.122, -11.55], [-6.043, 0.287, -11.677], [-11.221, 3.12, -10.711], [-11.166, 0.108, -10.494], [-1.545, 2.782, -10.398], [-8.317, 2.493, -10.45], [-4.378, 2.798, -10.501], [-1.537, 0.694, -10.365], [-7.816, 0.502, -10.387], [-4.538, 0.818, -10.391], [-7.901, 3.16, -8.671], [-11.009, 3.164, -8.665], [-11.032, 5.052, -8.598], [-7.851, 5.052, -8.6], [-4.691, 0.076, -8.617], [-4.725, 3.28, -8.615], [-1.562, 5.16, -8.578], [-1.551, 3.271, -8.534], [-9.442, 0.55, -7.73], [-6.294, 2.542, -7.77], [-6.29, 0.584, -7.719], [-12.563, 0.591, -7.69], [-3.136, 0.633, -7.684], [-12.555, 2.541, -7.715], [-9.468, 2.51, -7.725], [-3.154, 2.59, -7.7], [-6.287, 0.006, -5.904], [-6.298, 3.205, -5.927], [-3.145, 0.02, -5.89], [-3.148, 3.228, -5.882], [-12.58, 0.005, -5.888], [-12.574, 3.211, -5.892], [-9.438, -0.001, -5.901], [-9.438, 3.2, -5.914], [-7.864, 2.55, -4.994], [-7.864, 0.584, -4.994], [-4.718, 2.55, -4.994], [-4.718, 0.584, -4.994], [-1.573, 2.55, -4.994], [-1.573, 0.584, -4.994], [-11.009, 2.55, -4.994], [-11.009, 0.584, -4.994], [-4.718, 0.012, -3.178], [-4.718, 3.217, -3.178], [-1.573, 0.012, -3.178], [-1.573, 3.217, -3.178], [-11.009, 0.012, -3.178], [-11.009, 3.217, -3.178], [-7.864, 0.012, -3.178], [-7.864, 3.217, -3.178], [-6.291, 2.55, -2.27], [-6.291, 0.584, -2.27], [-3.145, 2.55, -2.27], [-3.145, 0.584, -2.27], [-12.582, 2.55, -2.27], [-12.582, 0.584, -2.27], [-9.436, 2.55, -2.27], [-9.436, 0.584, -2.27], [-3.145, 0.012, -0.454], [-3.145, 3.217, -0.454], [-12.582, 0.012, -0.454], [-12.582, 3.217, -0.454], [-9.436, 0.012, -0.454], [-9.436, 3.217, -0.454], [-6.291, 0.012, -0.454], [-6.291, 3.217, -0.454], [-4.718, 2.55, 0.454], [-4.718, 0.584, 0.454], [-1.573, 2.55, 0.454], [-1.573, 0.584, 0.454], [-11.009, 2.55, 0.454], [-11.009, 0.584, 0.454], [-7.864, 2.55, 0.454], [-7.864, 0.584, 0.454], [-1.573, 0.012, 2.27], [-1.573, 3.217, 2.27], [-11.009, 0.012, 2.27], [-11.009, 3.217, 2.27], [-7.864, 0.012, 2.27], [-7.864, 3.217, 2.27], [-4.718, 0.012, 2.27], [-4.718, 3.217, 2.27], [-3.145, 2.55, 3.178], [-3.145, 0.584, 3.178], [-12.582, 2.55, 3.178], [-12.582, 0.584, 3.178], [-9.436, 2.55, 3.178], [-9.436, 0.584, 3.178], [-6.291, 2.55, 3.178], [-6.291, 0.584, 3.178], [-12.582, 0.012, 4.994], [-12.582, 3.217, 4.994], [-9.436, 0.012, 4.994], [-9.436, 3.217, 4.994], [-6.291, 0.012, 4.994], [-6.291, 3.217, 4.994], [-3.145, 0.012, 4.994], [-3.145, 3.217, 4.994], [-1.574, 2.547, 5.893], [-1.572, 0.586, 5.901], [-11.009, 2.548, 5.889], [-11.01, 0.59, 5.89], [-7.858, 2.553, 5.906], [-7.862, 0.589, 5.905], [-4.72, 2.549, 5.907], [-4.72, 0.585, 5.906], [-11.01, 5.111, 7.707], [-1.566, 5.103, 7.722], [-7.86, 5.117, 7.729], [-4.722, 5.102, 7.727], [-11.005, 3.22, 7.69], [-1.575, 3.21, 7.698], [-7.836, 3.22, 7.723], [-4.718, 3.206, 7.725], [-9.433, 2.557, 8.589], [0.003, 2.543, 8.586], [-9.446, 0.602, 8.606], [-3.132, 2.531, 8.617], [-3.147, 0.571, 8.619], [-12.569, 0.589, 8.625], [-6.276, 2.552, 8.658], [-6.288, 0.587, 8.654], [-9.428, 3.265, 10.368], [-0.007, 3.241, 10.365], [-9.447, 5.145, 10.437], [-3.136, 5.066, 10.427], [-3.133, 3.185, 10.418], [-12.559, 5.132, 10.469], [-6.328, 5.134, 10.497], [-6.233, 3.234, 10.518], [-7.869, 2.607, 11.288], [-1.573, 0.598, 11.278], [-11.055, 2.683, 11.332], [-7.906, 0.715, 11.292], [-1.519, 2.608, 11.404], [-4.725, 0.532, 11.371], [-4.64, 2.477, 11.387], [-10.992, 0.57, 11.432], [-9.824, 1.457, 13.224], [-4.218, 2.907, 13.266], [-1.83, 0.474, 13.337], [-4.564, 4.84, 13.324], [-11.349, 4.315, 13.547], [-8.445, 4.086, 13.737], [-2.157, 3.109, 13.932], [-7.233, 1.59, 14.174], [-12.203, 1.817, 14.847], [-4.767, 2.013, 15.154], [-6.452, 4.376, 15.799], [-0.272, 4.369, 15.977], [-9.73, 0.486, 15.993], [-9.748, 3.029, 16.004], [-3.39, 4.553, 16.038], [-2.138, 1.926, 16.535], [-7.184, 1.822, 17.058], [-12.293, 1.825, 17.767], [-1.491, 4.404, 18.31], [-4.718, 0.612, 18.256], [-4.708, 3.135, 18.261], [-11.01, 4.366, 18.36], [-7.866, 4.365, 18.235], [-9.688, 1.812, 18.787], [-2.21, 1.861, 19.47], [-7.282, 1.851, 19.993], [-9.052, 4.394, 20.644], [-12.343, 0.579, 20.717], [-12.348, 3.115, 20.716], [-5.985, 4.411, 20.559], [-2.906, 4.416, 20.678], [-4.694, 1.864, 21.086], [-9.848, 1.847, 21.591]]}}], "notes_on_the_results": {"notes": ["the search could add or remove atoms at the chemical potentials given, as if from a reservoir, and the interface energy includes what that gained; had the two crystals been their only source, with pure elements left over or the alloy's proportions shifted, the same cells would give 1.75 J/m², or less if those elements reacted in turn"]}, "run_times": ["structure search with the learned potential PET-MAD (182 atoms): 590 s on 16 vCPUs (Intel Xeon).", "r²SCAN relaxation in our DFT code (182 atoms): 809 s on 16 vCPUs (Intel Xeon).", "r²SCAN single point in our DFT code (182 atoms): 1,465 s on 16 vCPUs (Intel Xeon)."]}